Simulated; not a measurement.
{"formula": "Y2Ni4Ga3Ge", "space_group": "P-4m2", "property": "relaxed structure and formation energy", "method": {"name": "r²SCAN", "program": "dft", "known_error": "On magnetic metals in our tests, it missed measured formation enthalpies by 0.08 eV per atom and volumes by 2% on average. Its competing phases and elements may have used any of our builds. Put on one zero, their energies agreed within 0.13 meV per atom in nine of ten, but about one magnetic run in fifty ended in another state."}, "notes": ["A learned potential took the relaxation's first steps, and DFT finished it. No distortion of lower symmetry was looked for, except any that an order of spins or orbitals brings, so the crystal may be unstable against one.", "The hull is built from a list of measured and predicted phases of these elements, in the same method. Most of those were relaxed by a learned potential and then loosely by DFT, which in a few left the potential's cell as it was.", "In our tests the cohesive energies of 22 transition metals missed by 0.4 eV per atom on average, and a compound carries its elements' errors in proportion.", "The states at the Fermi level are averaged over about 0.1 eV.", "A label such as Ni1 counts that element's sites, in the structure's order.", "Our list of phases has no other structure of this formula, so none was compared."], "caution": "Some of these results are doubtful; see the notes after them.", "structure": {"cell": {"a": 4.059, "c": 9.677}, "sites": [["Y", "2g", 0, 0.5, 0.2502], ["Ni", "1a", 0, 0, 0], ["Ni", "1b", 0.5, 0.5, 0], ["Ni", "2g", 0, 0.5, 0.6289], ["Ga", "1c", 0.5, 0.5, 0.5], ["Ga", "2g", 0, 0.5, 0.8718], ["Ge", "1d", 0, 0, 0.5]], "relaxed_in": "r²SCAN", "before_relaxation": {"source": "a calculated one from the Alexandria database", "space_group": "P-4m2", "cell": {"a": 4.061, "c": 9.927}, "sites": [["Y", "2g", 0, 0.5, 0.2519], ["Ni", "1a", 0, 0, 0], ["Ni", "1b", 0.5, 0.5, 0], ["Ni", "2g", 0, 0.5, 0.6316], ["Ga", "1c", 0.5, 0.5, 0.5], ["Ga", "2g", 0, 0.5, 0.8711], ["Ge", "1d", 0, 0, 0.5]]}}, "values": {"formation_energy_eV_per_atom": -0.619, "energy_above_hull_meV_per_atom": 35, "cohesive_energy_eV_per_atom": 4.54, "band_gap_eV": 0.0, "states_at_fermi_level_per_eV_per_atom": 0.51, "unenhanced_sommerfeld_coefficient_mJ_per_K2_per_mol_of_atoms": 1.21, "density_g_per_cm3": 7.23, "volume_Å3_per_atom": 15.95, "magnetic_order": "ferromagnetic", "kind_of_order_is_decided_in_this_method": false, "net_moment_μB_per_formula_unit": 0.7, "dimensions_of_bonding": 3, "is_polar": false, "nearest_neighbours_Å": {"Ni–Ga": 2.35, "Ni–Ge": 2.38, "Y–Ni": 3.1}, "neighbours": {"Y": "8 Ni (4 at 3.10 and 4 at 3.16 Å), 6 Ga (4 at 3.10 and 2 at 3.16 Å) and 2 Ge at 3.16 Å", "Ni1 and Ni2": "4 Ga at 2.38 Å, 4 Ni at 2.87 Å and 4 Y at 3.16 Å [distorted cuboctahedron]", "Ni3": "3 Ga (1 at 2.35 and 2 at 2.38 Å), 2 Ge at 2.38 Å and 4 Y at 3.10 Å", "Ga1": "4 Ni at 2.38 Å, 4 Ge at 2.87 Å and 4 Y at 3.16 Å [distorted cuboctahedron]", "Ga2": "5 Ni (1 at 2.35 and 4 at 2.38 Å) and 4 Y at 3.10 Å", "Ge": "4 Ni at 2.38 Å, 4 Ga at 2.87 Å and 4 Y at 3.16 Å [distorted cuboctahedron]"}, "shortest_distances_of_other_pairs_Å": {"Ga–Ga": 3.79}, "lowest_mixture_of_other_formulas": [{"formula": "YNi3Ga2", "space_group": "P-62m", "share_of_atoms": 0.4, "formation_energy_eV_per_atom": -0.566, "structure_is_by_analogy": true}, {"formula": "Y2Ni4GaGe3", "space_group": "P-4m2", "share_of_atoms": 0.333, "formation_energy_eV_per_atom": -0.717, "structure_is_from": "Alexandria"}, {"formula": "YNiGa2", "space_group": "Cmmm", "share_of_atoms": 0.267, "formation_energy_eV_per_atom": -0.708, "structure_is_by_analogy": true}], "energy_above_that_mixture_meV_per_atom": 35}, "notes_on_the_results": {"notes": ["The formation energy is relative to hcp Y (ferromagnetic in r²SCAN, unlike the real metal; the moments lower that metal by about 40 meV per Y atom), ferromagnetic fcc Ni, α-Ga and diamond Ge.", "The YNi₃Ga₂ in the mixture lies 14 meV per atom below a measured form, which is in space group P6/mmm (COD 1523637).", "The YNiGa₂ in the mixture lies 14 meV per atom below a measured form, which is in space group Cmcm (COD 1523101).", "The magnetic order is undecided, since the lowest states are too close to rank with confidence. DFT often gives a metal weak moments that the real one lacks, so this one's may not be real."]}, "run_times": {"relaxation_and_ground_state": ["The learned potential PET-OMat, first guess at the structure, which DFT may not use (10 atoms): 7 s on 4 vCPUs (AMD EPYC).", "r²SCAN single point, 9 runs: from 15 s (10 atoms, 64 k-points, spin-polarised) to 61 s (20 atoms, 98 k-points, spin-polarised, light settings) on 4 vCPUs (AMD EPYC), summing to 4.6 min.", "r²SCAN single point, 7 runs (spin-polarised): from 19 s (10 atoms, 576 k-points) to 38 s (40 atoms, 54 k-points, light settings) on 16 vCPUs (AMD EPYC), summing to 3.4 min.", "r²SCAN relaxation, 3 runs (spin-polarised): from 18 s (10 atoms, 256 k-points, 5 steps) to 44 s (20 atoms, 288 k-points, 4 steps) on 16 vCPUs (AMD EPYC), summing to 91 s.", "r²SCAN single point with band energies (10 atoms, 576 k-points, bands at 148 k-points, spin-polarised): 31 s on 16 vCPUs (AMD EPYC).", "Together these used 1.8 vCPU-hours."]}}